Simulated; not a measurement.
{"property": "core-level binding energies and their shifts (XPS)", "surface": "α-cristobalite SiO₂(101) with 2.4 OSiMe₃ and 2.4 OH per nm²", "species": "Zr(NEtMe)4 (tetrakis(ethylmethylamido)zirconium), adsorbed whole. No atom of it is within bonding distance of the surface, and it has no ordinary hydrogen bond.", "structure_from": "r²SCAN+rVV10 in our DFT code relaxed it, after a search with a learned potential. It's the lowest structure found in which the adsorbate stays whole, and its reactions, which may lead lower, weren't searched for. In that functional it lies at -0.91 eV from the clean slab and the free adsorbate.", "series": ["Core levels after adsorption of compounds of Zr on α-cristobalite SiO₂(101) with 2.4 OSiMe₃ and 2.4 OH per nm², changing the ligands", "Core levels after adsorption of Zr(NEtMe)4 on the metals, nitrides and oxides that meet in selective deposition, changing the surface", "Core levels after adsorption of Zr(NEtMe)4 on α-cristobalite SiO₂(101), changing how the surface is ended"], "slab": "The slab was cut from the bulk crystal, with two sheets of tetrahedra. Its lowest layers are held at the bulk's places, and their cut bonds are capped with H. Its top was annealed with the learned potential PET-MAD-S 1.6, and r²SCAN+rVV10 then chose among several forms. SiMe₃ took the place of H in half of the silanols. Here its cell has 64 O, 36 Si, 80 H, 24 C, Zr and 4 N in all, on 1.63 nm², which makes 0.61 of the added species per nm². The groups are crowded, and this is one of several ways to place them.", "definition": "A binding energy is the energy that takes one electron out of that atom's core shell, with the other electrons relaxed and the nuclei held, as in the main line of an X-ray photoelectron spectrum (XPS). It counts from the clean face's vacuum level, with the substrate's own lines held where they are on the clean face, as spectra are aligned in practice. A measured spectrum counts from the sample's Fermi level, and so lies several eV lower, so it's the distances between the lines here, the substrate's included, that compare with one. A shift is this line less the other, so that a positive one is a higher binding energy. Its initial-state part is the change in the depth of the shell's Kohn–Sham level without a hole, and its final-state part is the rest, which is negative where the hole is better screened. Satellites, multiplets and vibrations are left out.", "method": "Plane-wave PAW DFT in VASP 6.6.1, in r²SCAN, HSE06 and PBEsol, all on that one structure, with a cutoff of 450 eV, real-space projectors, Gaussian smearing of 0.05 eV, the Γ point, and the Coulomb kernel cut off across the vacuum. The PAW files are O, Si_GW, H, C, Zr_sv and N_GW. Each energy is the difference of two self-consistent total energies, with and without the hole (ΔSCF). The hole is spherical and has no spin, and the rest of the core is frozen. The runs have no spin. The electron leaves the slab. Our own classical correction turns the thin slab, with a hole in every cell, into a thick solid with one hole. It treats the hole as a charge in a layered dielectric (after Komsa and Pasquarello, Phys. Rev. Lett. 110, 095505, 2013), whose permittivity is the slab's own answer to a field in r²SCAN. With a hole the bands' fillings are held, with few or no empty bands, so VASP's warnings of too few bands and of their order are expected. The energy is minimised until a step gains under 3 meV, or for at most 16 steps (twice, if those still gain over 30), in PBEsol from the ground state's orbitals, and then in each other functional from the last one's. That aims at the state which grows out of the ground state, though where the hole pulls an empty level down, electrons can drift into it. Charges are Bader's, from critic2, and count the hole's own. They're only a rough guide to a shift, since a hole makes its atom's basin swell, and the border between two atoms of one element moves easily. So a species' gain of Bader electrons overstates what the hole draws from the slab, most of all where its atom is bonded to the surface. A bond here is a distance within about 0.4 Å of the sum of two covalent radii.", "scale": "The calculation gives only differences, so each functional is made to match one measured line of each element, which no shift depends on: Zr 3d5/2 at 178.8 eV from the Fermi level in zirconium (as given by the X-Ray Data Booklet), with HSE06 made to match r²SCAN on ZrCl4 gas instead; N 1s at 405.52 eV in NH3 gas (as given by Jana and Herbert, 2023); C 1s at 290.84 eV in CH4 gas (as given by Wang and Chong, 2025); O 1s at 539.9 eV in H2O gas (as given by Ozaki et al., 2016); Si 2p3/2 at 107.1 eV in SiH4 gas (our estimate from the 107.3 eV that Ozaki et al., 2016 give for Si 2p, which we take for the doublet's centre). ", "known_errors": "Our lab check was on OH, water and small molecules on oxides, half of them on TiO₂. r²SCAN missed 14 measured shifts between two lines of one element in one sample by 0.30 eV on average, or 11% of their mean size (HSE06 by 0.31 eV and PBEsol by 0.29 eV), and by 1.1 at most, and had the right sign in 14 of the 14 of 0.2 eV or more. It missed 4 distances between lines of unlike elements by 0.34 eV on average, or 0.16% (HSE06 by 0.26 eV and PBEsol by 0.53 eV), and by 0.5 at most. That met our own marks. It had no case like this one, with such a species on this sort of substrate, so these values' errors may be larger. A transition metal's own line in a compound is less sure: r²SCAN missed 6 measured shifts of Ti, Cr, Fe and Co between gases by 0.45 eV on average, or 18% (HSE06 by 0.30 eV). The scale of Zr is set in a metallic crystal, and carries over to other materials less well. On such scales r²SCAN's binding energies of gases were off from measurements by -0.1 to +0.1 eV for Sn, -1.2 to -0.3 eV for Ti, -1.1 to -0.3 eV for Cr, +0.3 to +0.4 eV for Fe and +0.2 to +0.9 eV for Co (at most 0.3%), and no other element was tested. A distance between such a line and another element's has that error too, and shifts between like compounds should be surer. On the molecules by which we chose the PAW files, r²SCAN's shifts differed on average from those of all-electron PySCF, whose whole core relaxes, by 0.05 eV for Zr (2%; 4 molecules; 0.05 eV in the final-state part alone), 0.04 eV for N (1%; 8 molecules; 0.02 eV in the final-state part alone), 0.05 eV for C (1%; 10 molecules; 0.03 eV in the final-state part alone), 0.03 eV for O (2%; 8 molecules; 0.05 eV in the final-state part alone) and 0.18 eV for Si (7%; 6 molecules; 0.11 eV in the final-state part alone). In tests on a few insulators and semiconductors, a line moved by 0.03 eV on average and 0.16 at most with the holes twice as far apart, at the same coverage (21 holes, in PBEsol); by 0.03 eV on average and 0.10 at most with a thicker slab (9 holes, in PBEsol); by 0.01 eV on average and 0.08 at most with a finer k-mesh (15 holes, in PBEsol); by 0.03 eV on average and 0.13 at most with a cutoff of 600 eV and exact projectors (9 holes, in r²SCAN). Between our thin slabs of one compound, the distance of the substrate's own lines from each other varies by up to about 0.4 eV (0.7 in SrTiO₃). No shift of a surface species from a free molecule was checked against measurements, and such a one also has the error of the face's vacuum level. The lines are for this coverage, and include the field of the species in the other cells. In three PBEsol tests outside metals, a quarter of the coverage moved a line by 0.14 to 0.37 eV, or 14 to 27% of the species' change to the vacuum level. A line also depends on its structure: bonds 0.02 Å shorter moved one molecule's Hf 4f by 0.22 eV.", "substrate": {"about": "Its own lines are of a hole on one atom near the clean slab's middle, which is only 7 Å under its outermost atoms, moved by their initial-state shifts to the mean of that element's atoms there.", "binding_energy_eV": {"Si 2p3/2": {"r²SCAN": 107.84, "HSE06": 107.87, "PBEsol": 107.58}, "O 1s": {"r²SCAN": 537.27, "HSE06": 537.23, "PBEsol": 537.22}}, "electronic_permittivity_in_the_slab's_middle_in_r²SCAN": 2.2, "change_of_the_vacuum_level_from_the_clean_face's_in_r²SCAN_eV": 0.09}, "lines": [{"line": "Zr 3d5/2", "atom": "Zr1", "which_is": "Zr in Zr(NEtMe)4 (which has no bond to the surface), bonded to 4 N", "atoms_like_it_with_itself": 1, "bond_lengths_ang": {"N": [2.05, 2.06, 2.08, 2.08]}, "height_over_the_clean_face's_outermost_heavy_atom_ang": 2.0, "binding_energy_eV": {"r²SCAN": 184.55, "HSE06": 184.54, "PBEsol": 184.24}, "shifts": [{"from": "free Zr(NEtMe)4's Zr bonded to 4 N", "eV": {"r²SCAN": -0.6, "HSE06": -0.61, "PBEsol": -0.63}, "initial-state_part_in_r²SCAN_eV": -0.04, "final-state_part_in_r²SCAN_eV": -0.56}], "in_r²SCAN": {"bader_charge_without_and_with_the_hole_e": [2.33, 2.23], "species'_gain_of_bader_electrons_with_the_hole": 0.06, "correction_for_the_hole's_images_already_included_eV": 2.5}}, {"line": "N 1s", "atom": "N2", "which_is": "N in Zr(NEtMe)4 (which has no bond to the surface), bonded to 2 C and Zr", "atoms_like_it_with_itself": 4, "bond_lengths_ang": {"C": [1.45, 1.45], "Zr": [2.08]}, "height_over_the_clean_face's_outermost_heavy_atom_ang": 0.7, "binding_energy_eV": {"r²SCAN": 401.86, "HSE06": 401.89, "PBEsol": 402.01}, "shifts": [{"from": "free Zr(NEtMe)4's N bonded to 2 C and Zr", "eV": {"r²SCAN": -0.79, "HSE06": -0.78, "PBEsol": -0.82}, "initial-state_part_in_r²SCAN_eV": -0.1, "final-state_part_in_r²SCAN_eV": -0.69}], "in_r²SCAN": {"bader_charge_without_and_with_the_hole_e": [-1.32, -1.22], "species'_gain_of_bader_electrons_with_the_hole": 0.06, "range_of_the_like_atoms'_initial-state_shifts_from_this_one_eV": [-0.06, 0.03], "correction_for_the_hole's_images_already_included_eV": 2.43}}, {"line": "C 1s", "atom": "C3", "which_is": "C in Zr(NEtMe)4 (which has no bond to the surface), bonded to 3 H and N", "atoms_like_it_with_itself": 4, "bond_lengths_ang": {"H": [1.09, 1.1, 1.1], "N": [1.44]}, "height_over_the_clean_face's_outermost_heavy_atom_ang": 3.2, "binding_energy_eV": {"r²SCAN": 290.0, "HSE06": 290.02, "PBEsol": 289.94}, "shifts": [{"from": "free Zr(NEtMe)4's C bonded to 3 H and N", "eV": {"r²SCAN": -0.72, "HSE06": -0.73, "PBEsol": -0.75}, "initial-state_part_in_r²SCAN_eV": -0.21, "final-state_part_in_r²SCAN_eV": -0.51}], "in_r²SCAN": {"bader_charge_without_and_with_the_hole_e": [0.44, -0.74], "species'_gain_of_bader_electrons_with_the_hole": 0.05, "range_of_the_like_atoms'_initial-state_shifts_from_this_one_eV": [-0.12, 0.33], "correction_for_the_hole's_images_already_included_eV": 2.56}}, {"line": "C 1s", "atom": "C4", "which_is": "C in Zr(NEtMe)4 (which has no bond to the surface), bonded to 2 H, N and C", "atoms_like_it_with_itself": 4, "bond_lengths_ang": {"H": [1.1, 1.11], "N": [1.44], "C": [1.52]}, "height_over_the_clean_face's_outermost_heavy_atom_ang": 4.7, "binding_energy_eV": {"r²SCAN": 290.18, "HSE06": 290.22, "PBEsol": 290.16}, "shifts": [{"from": "free Zr(NEtMe)4's C bonded to 2 H, N and C", "eV": {"r²SCAN": -0.6, "HSE06": -0.6, "PBEsol": -0.64}, "initial-state_part_in_r²SCAN_eV": -0.1, "final-state_part_in_r²SCAN_eV": -0.5}], "in_r²SCAN": {"bader_charge_without_and_with_the_hole_e": [0.45, -0.71], "species'_gain_of_bader_electrons_with_the_hole": 0.04, "range_of_the_like_atoms'_initial-state_shifts_from_this_one_eV": [-0.01, 0.13], "correction_for_the_hole's_images_already_included_eV": 2.68}}, {"line": "C 1s", "atom": "C5", "which_is": "C in Zr(NEtMe)4 (which has no bond to the surface), bonded to 3 H and C", "atoms_like_it_with_itself": 4, "bond_lengths_ang": {"H": [1.09, 1.09, 1.09], "C": [1.52]}, "height_over_the_clean_face's_outermost_heavy_atom_ang": 5.6, "binding_energy_eV": {"r²SCAN": 289.49, "HSE06": 289.49, "PBEsol": 289.45}, "shifts": [{"from": "free Zr(NEtMe)4's C bonded to 3 H and C", "eV": {"r²SCAN": -0.6, "HSE06": -0.61, "PBEsol": -0.63}, "initial-state_part_in_r²SCAN_eV": -0.13, "final-state_part_in_r²SCAN_eV": -0.47}], "in_r²SCAN": {"bader_charge_without_and_with_the_hole_e": [0.06, -1.09], "species'_gain_of_bader_electrons_with_the_hole": 0.05, "range_of_the_like_atoms'_initial-state_shifts_from_this_one_eV": [-0.25, 0.18], "correction_for_the_hole's_images_already_included_eV": 2.75}}], "agreement_of_the_functionals": {"shifts_whose_sign_they_agree_on": 5, "shifts_whose_sign_they_disagree_on": 0, "their_mean_span": "0.03 eV, or 5% of the shifts' mean size"}, "clean_face's_top_atoms'_binding_energies_in_r²SCAN_eV": ["C bonded to 3 H and Si, 0.0 Å deep: 289.00", "C bonded to 3 H and Si, 0.8 Å deep: 288.84", "C bonded to 3 H and Si, 1.9 Å deep: 288.60"], "structure": {"about": "In Å, with z along the outward normal. The atoms with lines are numbered, and the rest of the species and the slab's nearest atoms follow.", "cell_ang": [[12.857, 0.0, 0.0], [-2.052, 12.692, 0.0], [0.0, 0.0, 28.0]], "atoms": ["Zr1 0.00 0.00 0.00", "N2 1.52 -0.62 -1.27", "C3 2.15 2.03 1.21", "C4 -0.25 -1.87 2.71", "C5 0.27 -0.75 3.58", "C -2.26 1.26 -3.23", "C -1.66 1.70 -1.90", "N -1.76 0.71 -0.84", "C -3.05 0.74 -0.19", "H -1.70 0.43 -3.66", "H -3.29 0.92 -3.10", "H -2.28 2.08 -3.95", "H -2.14 2.64 -1.58", "H -0.60 1.95 -2.06", "H -3.89 0.61 -0.89", "H -3.12 -0.06 0.56", "H -3.22 1.70 0.33", "C -0.49 3.72 1.26", "C -0.18 2.34 1.83", "N 0.79 1.57 1.07", "H -0.92 3.63 0.26", "H 0.41 4.34 1.19", "H -1.21 4.25 1.89", "H 0.17 2.44 2.87", "H -1.12 1.77 1.89", "H 2.30 3.05 0.85", "H 2.82 1.39 0.63", "H 2.47 2.00 2.27", "N -0.52 -1.46 1.36", "C -1.14 -2.52 0.58", "H -0.46 0.05 3.66", "H 1.19 -0.32 3.16", "H 0.49 -1.11 4.59", "H 0.47 -2.71 2.72", "H -1.17 -2.28 3.17", "H -1.30 -2.21 -0.46", "H -2.13 -2.80 0.97", "H -0.52 -3.43 0.55", "C 2.75 -1.84 0.50", "C 2.75 -1.30 -0.92", "C 1.52 -0.25 -2.67", "H 3.70 -2.31 0.73", "H 1.96 -2.59 0.63", "H 2.58 -1.05 1.23", "H 2.94 -2.13 -1.62", "H 3.60 -0.61 -1.04", "H 1.56 -1.14 -3.33", "H 2.37 0.39 -2.95", "H 0.60 0.28 -2.95", "H -3.36 -1.26 -1.94", "H 3.60 1.87 -1.84", "H -1.54 4.25 -3.10", "H 0.86 -3.20 -1.74", "H -1.25 -1.72 -2.81", "H 1.56 2.79 -2.63", "H 7.61 1.97 -4.02", "H 5.65 -0.99 -2.27", "H 0.99 3.64 -1.20", "H 5.21 1.23 -1.48", "H -0.54 -1.91 -4.41", "H 1.66 -3.68 -3.24", "O 0.99 1.06 -5.36", "O -2.81 4.18 -5.37", "H 6.94 0.18 -2.59", "H -2.08 -4.69 -1.28", "H -3.43 -3.02 -1.95", "H 7.58 2.72 -2.42", "O -1.97 2.12 -6.71", "H -2.25 -2.25 -4.16", "H -4.58 -2.10 -0.98", "C -1.27 -2.34 -3.71", "C 1.55 3.77 -2.13", "H -1.23 5.46 -1.84"]}, "run_times": ["the ground state of a slab in VASP, in PBEsol and then r²SCAN and then HSE06, with its answer to a field (209 atoms): 2,338 s on 16 vCPUs (Intel Xeon).", "a core hole of a slab in VASP, in PBEsol and then r²SCAN and then HSE06, 5 runs (209 atoms): 1,349 to 1,889 s each on 16 vCPUs (AMD EPYC, Intel Xeon)."]}